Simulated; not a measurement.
{"formula": "YScMg2", "space_group": "P4/mmm", "property": "a calculation that gave no result", "of": {"calculation": "magnetocrystalline anisotropy", "settings": {"functional": "r2SCAN", "self-consistent": false}}, "method": {"name": "magnetocrystalline anisotropy, for the crystal as relaxed in r²SCAN", "program": "dft"}, "caution": "The crystal's structure or ground state is in some doubt; see the notes after the results.", "structure": {"cell": {"a": 3.7, "c": 7.458}, "sites": [["Y", "1a", 0, 0, 0], ["Sc", "1b", 0, 0, 0.5], ["Mg", "2h", 0.5, 0.5, 0.2699]], "relaxed_in": "r²SCAN", "starting_structure": "a calculated one from the Alexandria database"}, "ground_state": {"method": "r²SCAN", "program": "dft", "energy_above_hull_meV_per_atom": 12, "magnetic_order": "ferromagnetic", "kind_of_order_is_decided_in_this_method": false}, "notes_on_the_results": {"notes": ["The anisotropy is not settled, since the spins' response to spin–orbit coupling could not be solved.", "The remaining notes are on the crystal's structure and ground state.", "The magnetic order is undecided, since the lowest states are too close to rank with confidence. DFT often gives a metal weak moments that the real one lacks, so this one's may not be real."]}, "run_times": {"this_calculation": ["r²SCAN single point with force-theorem magnetic anisotropy, stopped by an error (4 atoms, 432 k-points, spin-polarised): 24 s on 16 vCPUs (AMD EPYC)."]}}